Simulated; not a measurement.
{"formula": "Ba2SrSnSe4", "space_group": "P2/m", "property": "dielectric response", "method": {"name": "r²SCAN perturbation theory for the field, and r²SCAN+rVV10 finite displacements for the vibrations, at 0 K", "program": "dft", "known_error": "In our tests against measurements, in r²SCAN, electronic permittivities of main-group and closed-shell compounds were typically 4% too high (65 crystals)."}, "notes": ["The indices and the reflectance, at normal incidence, hold well below the gap and above the vibrations, and the polarisability is by Clausius and Mossotti's relation. A single permittivity is a mean over directions, and the single index and the reflectance follow from the mean electronic permittivity. The principal indices are listed lowest first, and the birefringence is their spread.", "Tensors have x along a and y in the plane of a and b, and a Born tensor is that of the atom at its site's listed position, with a row for each direction of the field. An element's sites are numbered in the structure's order.", "The listed frequencies are harmonic, at Γ and transverse, with each degenerate set given once, and a negative one is imaginary. Stability away from Γ wasn't calculated.", "The values leave out spin–orbit coupling.", "The remaining notes are on the crystal's structure and ground state.", "The gap in r²SCAN+rVV10 is typically 20 to 30% too narrow, by our tests."], "structure": {"cell": {"a": 7.795, "b": 4.507, "c": 7.82, "beta": 109.43}, "sites": [["Ba", "1a", 0, 0, 0], ["Ba", "1f", 0, 0.5, 0.5], ["Sr", "1e", 0.5, 0.5, 0], ["Sn", "1g", 0.5, 0, 0.5], ["Se", "2m", 0.266, 0, 0.7531], ["Se", "2n", 0.2672, 0.5, 0.2577]], "relaxed_in": "r²SCAN+rVV10", "starting_structure": "a calculated one from the Alexandria database"}, "values": {"static_permittivity": null, "electronic_permittivity": 6.43, "ionic_permittivity": null, "refractive_index": 2.54, "principal_refractive_indices": [2.492, 2.527, 2.586], "birefringence": 0.094, "reflectance_below_the_gap": 0.189, "electronic_polarisability_Å3_per_formula_unit": 39.8, "static_permittivity_tensor": null, "electronic_permittivity_tensor": [[6.29, 0, -0.09], [0, 6.69, 0], [-0.09, 0, 6.31]], "born_charges_e": [{"site": "Ba1", "mean": 2.81, "tensor": [[3.04, 0, 0.16], [0, 2.35, 0], [0.16, 0, 3.02]]}, {"site": "Ba2", "mean": 2.45, "tensor": [[2.98, 0, 0.28], [0, 2.43, 0], [0.2, 0, 1.95]]}, {"site": "Sr", "mean": 2.25, "tensor": [[1.69, 0, -0.19], [0, 2.29, 0], [-0.12, 0, 2.78]]}, {"site": "Sn", "mean": 3.79, "tensor": [[3.39, 0, -0.4], [0, 4.56, 0], [-0.39, 0, 3.4]]}, {"site": "Se1", "mean": -2.68, "tensor": [[-3.03, 0, 0.52], [0, -2.32, 0], [0.54, 0, -2.7]]}, {"site": "Se2", "mean": -2.97, "tensor": [[-2.52, 0, -0.45], [0, -3.5, 0], [-0.47, 0, -2.88]]}], "infrared_active_frequencies_cm-1": [-22, 44, 53, 54, 76, 89, 91, 99, 101, 101, 130, 138, 138, 142, 151], "permittivity_that_each_adds": null, "other_optical_frequencies_cm-1": [108, 109, 118, 120, 137, 147], "highest_polar_longitudinal_frequency_cm-1": 185}, "ground_state": {"method": "r²SCAN+rVV10", "program": "dft", "energy_above_hull_meV_per_atom": 61, "magnetic_order": "none"}, "notes_on_the_results": {"notes": ["The static permittivity is too unsure to count as a result. A vibration at Γ is imaginary, at 22i cm⁻¹, so in r²SCAN+rVV10 the crystal would distort, unless zero-point motion or heat holds it. The ions' response holds only at a minimum. Moving the atoms along the vibration at 22i cm⁻¹ would lower the space group to P2. From the electrons and the real vibrations alone, the static permittivity would be 14.2 along b, and from 18.6 to 33.5 in the plane of a and c, with a mean of 22.1. That leaves out a polar vibration that came out imaginary or at zero, so a real crystal's value may be far higher for a field along that vibration's dipole.", "The lowest optical vibration's kinetic energy is 67% Sn, 21% Se and 12% Ba, and the highest one's 61% Sr, 16% Ba and 14% Se.", "By site, the lowest vibration's kinetic energy is 67% Sn, 20% Se2 and 12% Ba1.", "The structure's symmetry forbids piezoelectricity."]}, "run_times": {"this_property": ["r²SCAN+rVV10 finite-difference Γ-point phonons with their ground state (8 atoms, 54 k-points): 62 s on 16 vCPUs (Intel Xeon).", "r²SCAN DFPT permittivity and Born charges with their ground state (8 atoms, 54 k-points, 128-point k-mesh for the density and further k-points of its own for the field's response): 41 s on 16 vCPUs (AMD EPYC).", "Together these used 27 vCPU-minutes."]}}